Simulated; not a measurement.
{"molecule": "YO", "what": "How yttrium monoxide ionises, takes up an electron and breaks into ions, in the gas", "formula": "OY", "about": "Each species is calculated as one molecule in vacuum, in its lowest form found. Molecules are chosen to fill series, and some have never been made.", "series": ["The ions of MO, in the gas", "Ions by the loss of O from MO, in the gas"], "method": {"program": "PySCF 2.15.1, with density fitting. Our own code converges most of its orbitals, by direct minimisation, moves the atoms, and does some of its sums in a faster order.", "structures": "Relaxed in ωB97X-D3(BJ) and def2-TZVP (def2-SVP on C and H past 12 atoms), with core potentials beyond Kr, and with diffuse s and p functions for an anion. Differences of its forces gave the harmonic vibrations. Hirshfeld's charges and spins rest on spherical, spin-restricted Hartree–Fock atoms in their ground configurations, with fractional fillings.", "search": "A neutral's shapes, conformers and spins were searched with the learned potential OrbMol-v2, and then with DFT. Each ion was relaxed in its likely spins, first in def2-SVP, from the neutral's structure, from forms that the potential proposed and, with up to 8 atoms, from stretched and bent ones. It's the lowest form that any start reached, even if its bonds changed. Other isomers weren't searched for, and may lie lower.", "energies": "Differences of single points on those structures, with all electrons and scalar relativity (X2C), in x2c-TZVPPall with diffuse s, p and d functions (on H, x2c-TZVPall with a diffuse s). Each electronic state is the lowest found in ωB97X-D3(BJ), and the other methods start from it. Open shells are unrestricted, and so is a singlet where that was found to lower it. The main method is ωB97M-V, whose VV10 term is added after convergence, and B2GP-PLYP is a double hybrid. Each species has the spin that is lowest in ωB97M-V, unless all three other functionals put another lower. PBE0, and r²SCAN more so, tend to spread a hole or an extra electron too widely, which makes such ions too stable. An anion counts only if it holds its electron, in ωB97M-V and at its own structure, since the energy of one that doesn't depends on the basis.", "CCSD(T)": "On BHandHLYP's determinant of the same state, in x2c-QZVPPall with diffuse s to f functions (on H, x2c-TZVPPall with diffuse s and p). The empty orbitals are cut to the natural ones with fillings over about 10⁻⁴, and MP2 adds the rest. The valence is correlated, with the outer core of groups 1 to 12 and the filled d shell of groups 13 and 14. It isn't extrapolated to a complete basis.", "shared_terms": "Every method's value includes the same spin–orbit shift, from two-component X2C with Boettger's screening, in a split-valence basis, with 30% exact and 70% non-collinear Slater exchange, whose spin part is scaled where a transition metal's spin would otherwise change. In tests that scaling itself lowered a state by up to 0.14 eV (2% of an ionisation energy), and which states had it isn't recorded. The shift can also miss much of a degenerate level's lowering, which matters most in small radicals of heavy metals. Adiabatic values and thresholds are for 0 K, with the same unscaled zero-point energies. Vertical ones have none. An affinity is positive where the anion lies below the neutral."}, "checks_against_measurements": ["On 24 measured vertical ionisation energies of transition metals' compounds (d⁰ and d¹⁰ halides and oxides, metallocenes and two carbonyls), ωB97M-V is off by a mean of 0.22 eV (2.3%), which passes the limit of 5% that was set beforehand, as do its trends. It had no case like this one, so this counts as unchecked.", "On 23 measured adiabatic ionisation energies of transition metals' compounds (small oxides, carbonyls, Cp compounds and three monofluorides), ωB97M-V is off by a mean of 0.22 eV (2.9%), which passes the limit of 5% that was set beforehand, as do its trends. It had no case like this one, so this counts as unchecked.", "On 36 measured adiabatic electron affinities of transition metals' compounds (mostly oxides and carbonyls, with only two halides), ωB97M-V is off by a mean of 0.20 eV (9.8%), which passes the limit of 12% that was set beforehand, as do its trends. It had no case like this one, so this counts as unchecked.", "On 14 measured vertical detachment energies (two thirds of them of metal halides' closed-shell anions), ωB97M-V is off by a mean of 0.13 eV (2.7%), but that is too few to judge. It gave no value for 1 more. Its mean signed error is -2.0%, and its largest is 0.22 eV. Its differences between related molecules are 17% off, and 5 of the 5 that are clearly not zero have the right sign. The other methods' mean errors are PBE0-D3(BJ) 11.1% on 14, r²SCAN-D4 15.0% on 14, B2GP-PLYP-D3(BJ) 5.4% on 14, CCSD(T) 1.2% on 14.", "On 16 measured thresholds of dissociative ionisation (of halomethanes, three hydrides and three carbonyls), ωB97M-V is off by a mean of 0.25 eV (2.1%), which passes the limit of 3% that was set beforehand, as do its trends. It had no case like this one, so this counts as unchecked.", "Vertical affinities and the other thresholds have no check of their own."], "check_of_the_search": "120 of these molecules, of up to 25 atoms, were drawn at random and calculated again from other starts, with twice the search. Of 63 main-group ones, 59 kept their ionisation energies and adiabatic affinity within 0.05 eV (about 0.5% of an ionisation energy), and in 1 a value changed by over 0.2 eV or only one search found the ion. Of 57 with a transition metal, 54 kept their ionisation energies and adiabatic affinity within 0.05 eV (about 0.5% of an ionisation energy), and in none a value changed by over 0.2 eV or only one search found the ion.", "check_in_a_second_code": "Psi4 1.11 repeated ωB97M-V's single points for 56 small molecules drawn at random, from its own first guess and with no search for the electronic state. Of 99 adiabatic ionisation energies and affinities, 88 agree within 0.02 eV (about 0.2% of an ionisation energy, or 1% of an affinity), and 9 differ by over 0.1 eV. In 8 of those Psi4's total energies are the higher, as they would be if it stopped in a higher state. The median difference is 0.3 meV. ", "doubts": ["One determinant may give only part of the spin–orbit lowering of the free Y, so thresholds that produce it may be too high.", "Some of these results are doubtful; see the notes after them."], "ionisation": {"vertical_ionisation_energy": {"eV": {"ωB97M-V": 6.05, "PBE0-D3(BJ)": 6.18, "r²SCAN-D4": 6.09, "B2GP-PLYP-D3(BJ)": 6.12, "CCSD(T)": 6.13}, "agreement": "They agree on its sign, and span 0.13 eV (2% of ωB97M-V's).", "of_which_eV": {"spin–orbit": 0.0}}, "adiabatic_ionisation_energy": {"eV": {"ωB97M-V": 5.99, "PBE0-D3(BJ)": 6.12, "r²SCAN-D4": 6.06, "B2GP-PLYP-D3(BJ)": 6.13, "CCSD(T)": 6.12}, "agreement": "They agree on its sign, and span 0.14 eV (2% of ωB97M-V's).", "of_which_eV": {"zero-point": 0.0, "spin–orbit": 0.0}}, "the_ion's_relaxation_from_the_neutral's_structure_in_ωB97M-V_eV": -0.06, "the_orbital_that_is_emptied_in_ωB97M-V": {"percent_on": {"Y 5s": 85, "beyond the free atoms' filled and partly filled shells": 11}, "rms_radius_Å": 2.2, "without_that_electron_it_is_a": "singlet"}}, "attachment": {"vertical_electron_affinity": {"eV": {"ωB97M-V": 1.28, "PBE0-D3(BJ)": 1.17, "r²SCAN-D4": 1.05, "B2GP-PLYP-D3(BJ)": 1.19, "CCSD(T)": 1.32}, "agreement": "They agree on its sign, and span 0.27 eV (21% of ωB97M-V's).", "of_which_eV": {"spin–orbit": 0.0}}, "adiabatic_electron_affinity": {"eV": {"ωB97M-V": 1.32, "PBE0-D3(BJ)": 1.18, "r²SCAN-D4": 1.09, "B2GP-PLYP-D3(BJ)": 1.25, "CCSD(T)": 1.37}, "agreement": "They agree on its sign, and span 0.28 eV (21% of ωB97M-V's).", "of_which_eV": {"zero-point": 0.0, "spin–orbit": 0.0}}, "anion's_vertical_detachment_energy": {"eV": {"ωB97M-V": 1.35, "PBE0-D3(BJ)": 1.23, "r²SCAN-D4": 1.11, "B2GP-PLYP-D3(BJ)": 1.25, "CCSD(T)": 1.39}, "agreement": "They agree on its sign, and span 0.28 eV (21% of ωB97M-V's).", "of_which_eV": {"spin–orbit": 0.0}}, "the_ion's_relaxation_from_the_neutral's_structure_in_ωB97M-V_eV": -0.03, "the_extra_electron's_orbital_in_the_relaxed_anion_in_ωB97M-V": {"percent_on": {"Y 5s": 82, "beyond the free atoms' filled and partly filled shells": 14}, "rms_radius_Å": 2.7, "without_that_electron_it_is_a": "doublet"}}, "breaking": {"a_threshold_is": "The least energy that an electron has to bring, for two parts at rest in their lowest forms. An ion can appear later than that, since no barrier or rate of breaking is calculated, and attachment happens only at the molecule's resonances, which aren't calculated either. A negative threshold means that the step gives out energy. To break a bond into neutrals or an ion pair, an electron usually has to excite the molecule first, which can take several eV more than the energy given. Only the breaks that are listed were calculated, and another, such as one within a ligand or the loss of H2 or HX, may need less.", "breaks": [{"parts": [{"species": "Y", "name": "yttrium atom", "spins": {"Y": "doublet", "Y⁺": "singlet"}, "in_ωB97M-V_eV": {"adiabatic ionisation energy": 6.17}, "notes": ["The lowest form found of Y⁻ doesn't hold its electron in ωB97M-V."]}, {"species": "O", "name": "oxygen atom", "spins": {"O": "triplet", "O⁺": "quartet", "O⁻": "doublet"}, "in_ωB97M-V_eV": {"adiabatic ionisation energy": 13.79, "adiabatic electron affinity": 1.47}}], "thresholds": [{"bond dissociation energy at 0 K": "YO → Y + O", "eV": {"ωB97M-V": 6.92, "PBE0-D3(BJ)": 7.13, "r²SCAN-D4": 7.37, "B2GP-PLYP-D3(BJ)": 7.22, "CCSD(T)": 7.15}, "agreement": "They agree on its sign, and span 0.45 eV (7% of ωB97M-V's).", "of_which_eV": {"zero-point": -0.06, "spin–orbit": -0.04}}, {"dissociative ionisation": "e⁻ + YO → Y⁺ + O + 2 e⁻", "eV": {"ωB97M-V": 13.09, "PBE0-D3(BJ)": 13.38, "r²SCAN-D4": 13.53, "B2GP-PLYP-D3(BJ)": 13.34, "CCSD(T)": 13.27}, "agreement": "They agree on its sign, and span 0.44 eV (3% of ωB97M-V's).", "of_which_eV": {"zero-point": -0.06, "spin–orbit": -0.01}, "dissociation_energy_of_YO⁺_into_these_in_ωB97M-V_eV": 7.09}, {"dissociative ionisation": "e⁻ + YO → Y + O⁺ + 2 e⁻", "eV": {"ωB97M-V": 20.7, "PBE0-D3(BJ)": 20.96, "r²SCAN-D4": 21.06, "B2GP-PLYP-D3(BJ)": 20.87, "CCSD(T)": 20.66}, "agreement": "They agree on its sign, and span 0.40 eV (2% of ωB97M-V's).", "of_which_eV": {"zero-point": -0.06, "spin–orbit": -0.04}, "dissociation_energy_of_YO⁺_into_these_in_ωB97M-V_eV": 14.71}, {"dissociative attachment": "e⁻ + YO → Y + O⁻", "eV": {"ωB97M-V": 5.45, "PBE0-D3(BJ)": 5.76, "r²SCAN-D4": 5.88, "B2GP-PLYP-D3(BJ)": 5.84, "CCSD(T)": 5.76}, "agreement": "They agree on its sign, and span 0.43 eV (8% of ωB97M-V's).", "of_which_eV": {"zero-point": -0.06, "spin–orbit": -0.04}, "dissociation_energy_of_YO⁻_into_these_in_ωB97M-V_eV": 6.76}, {"ion pair": "e⁻ + YO → Y⁺ + O⁻ + e⁻", "eV": {"ωB97M-V": 11.62, "PBE0-D3(BJ)": 12.01, "r²SCAN-D4": 12.04, "B2GP-PLYP-D3(BJ)": 11.97, "CCSD(T)": 11.87}, "agreement": "They agree on its sign, and span 0.42 eV (4% of ωB97M-V's).", "of_which_eV": {"zero-point": -0.06, "spin–orbit": -0.01}}]}], "notes": ["In ωB97M-V the lowest dissociative ionisation here is e⁻ + YO → Y⁺ + O + 2 e⁻, at 13.09 eV. It's the lowest in the other methods too."]}, "structures": [{"species": "YO", "spin": "doublet", "⟨S²⟩_in_ωB97M-V": 0.75, "starts_relaxed": {"by the learned potential": 8, "by DFT": 3}, "in_ωB97X-D3(BJ)": {"parts": [{"part": "Y", "count": 1, "Hirshfeld_charge_e": 0.61, "Hirshfeld_spin": 1.0}, {"part": "O", "count": 1, "distances_Å": {"Y–O": 1.787}, "Hirshfeld_charge_e": -0.61, "Hirshfeld_spin": 0.0}], "zero_point_energy_eV": 0.056, "harmonic_wavenumbers_cm⁻¹": "900", "atoms_Å": "Y 0.000 0.000 0.000; O 0.324 0.652 1.632"}}, {"species": "YO⁺", "spin": "singlet", "spins_relaxed": ["singlet", "triplet"], "starts_relaxed": {"by DFT": 5}, "in_ωB97X-D3(BJ)": {"parts": [{"part": "Y", "count": 1, "Hirshfeld_charge_e": 1.49}, {"part": "O", "count": 1, "distances_Å": {"Y–O": 1.737}, "Hirshfeld_charge_e": -0.49}], "zero_point_energy_eV": 0.061, "harmonic_wavenumbers_cm⁻¹": "978", "atoms_Å": "Y 0.000 0.000 0.000; O 0.285 0.589 1.609"}}, {"species": "YO⁻", "spin": "singlet", "spins_relaxed": ["singlet", "triplet"], "starts_relaxed": {"by DFT": 5}, "in_ωB97X-D3(BJ)": {"parts": [{"part": "Y", "count": 1, "Hirshfeld_charge_e": -0.31}, {"part": "O", "count": 1, "distances_Å": {"Y–O": 1.832}, "Hirshfeld_charge_e": -0.69}], "zero_point_energy_eV": 0.051, "harmonic_wavenumbers_cm⁻¹": "823", "atoms_Å": "Y 0.000 0.000 0.000; O 0.300 0.621 1.697"}}], "notes_on_the_results": {"doubts": ["The methods disagree on the spin of Y⁺: the triplet is lower in PBE0-D3(BJ) and r²SCAN-D4, by up to 0.10 eV. The relaxed Y⁺ is taken as the singlet in every method.", "In ωB97M-V, Y⁺ is a mixture of spins (⟨S²⟩ is 0.51, against 0.00 for a pure singlet), and no energy is corrected for that."]}, "run_times": ["search over shapes, conformers and spins, with the learned potential OrbMol-v2 (2 atoms): 12 s on 4 vCPUs (AMD EPYC).", "ωB97X-D3(BJ) relaxations of a neutral species, with its vibrations, and its single points in four functionals and with spin–orbit coupling, and its ions at that structure, its Hartree–Fock orbitals and its dipole in small fields, in PySCF, 3 runs (1 to 2 atoms): 36 to 118 s each on 4 vCPUs (AMD EPYC).", "CCSD(T) in a quadruple-zeta basis, in PySCF, 8 runs (1 to 2 atoms): 5 to 48 s each on 4 vCPUs (AMD EPYC).", "ωB97X-D3(BJ) relaxations of a cation, with its vibrations, and its single points in four functionals and with spin–orbit coupling, in PySCF, 3 runs (1 to 2 atoms): 7 to 52 s each on 4 vCPUs (AMD EPYC).", "ωB97X-D3(BJ) relaxations of an anion, with its vibrations, and its single points in four functionals and with spin–orbit coupling, in PySCF, 2 runs (1 to 2 atoms): 10 to 93 s each on 4 vCPUs (AMD EPYC).", "ωB97X-D3(BJ) relaxations of an anion, in PySCF (1 atoms): 60 s on 4 vCPUs (AMD EPYC)."]}